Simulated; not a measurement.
{"formula": "Ba3GeS5", "space_group": "I4/mcm", "property": "band gap under pressure", "method": {"name": "r²SCAN+rVV10, from cells of slightly less and more volume with the shape and atoms relaxed, at 0 K", "program": "dft", "known_error": "In our tests of r²SCAN on nine mostly stiff crystals without moments, the gap's dE/d ln V was on average 1.0 eV from the measured one and its dE/dP 7 meV per GPa, though a soft crystal's error per GPa can be many times that."}, "notes": ["The remaining notes are on the crystal's structure and ground state.", "The gap in r²SCAN+rVV10 is typically 20 to 30% too narrow, by our tests."], "caution": "Some of these results are doubtful; see the notes after them.", "values": {"gap_slope_with_pressure_meV_per_GPa": -4.2, "gap_slope_with_log_volume_eV": 0.18, "least_direct_gap_slope_with_log_volume_eV": 0.18, "hydrostatic_bulk_modulus_GPa": 43.8}, "structure": {"cell": {"a": 8.416, "c": 13.759}, "sites": [["Ba", "4a", 0, 0, 0.25], ["Ba", "8h", 0.1638, 0.6638, 0], ["Ge", "4b", 0, 0.5, 0.25], ["S", "4c", 0, 0, 0], ["S", "16l", 0.1453, 0.6453, 0.3482]], "relaxed_in": "r²SCAN+rVV10", "starting_structure": "a calculated one from the Alexandria database"}, "ground_state": {"method": "r²SCAN+rVV10", "program": "dft", "energy_above_hull_meV_per_atom": 18, "band_gap_eV": 2.1, "magnetic_order": "none"}, "notes_on_the_results": {"notes": ["With 2% less and more volume (steps of 0.02 in ln V), and the shape and atoms relaxed, the pressure changes by +0.92 and −0.84 GPa, which is a bulk modulus of 43.8 GPa. Each 1% of volume changes a by 0.40% and c by 0.19%.", "The r²SCAN+rVV10 gap changes by −3 meV when squeezed and by +4 meV when stretched, so dE/d ln V is 0.18 eV and dE/dP is −4.2 meV per GPa.", "The gap stays direct, so the least direct gap has nearly the same slope.", "A slope of under 1 eV in the volume is within the method's error, so even its sign is unsure.", "The remaining notes are on the crystal's structure and ground state.", "The crystal lies 18 meV per atom above another structure of this formula, a measured one (COD 1562237) in space group Pnma."]}, "run_times": {"this_property": ["r²SCAN+rVV10 relaxation in a fixed cell, 5 runs (18 atoms, 75 k-points): from 5 s (1 step) to 16 s (4 steps) on 16 vCPUs, summing to 50 s.", "r²SCAN+rVV10 single point with band energies, 3 runs (18 atoms, 3×3×3 k-mesh, bands at 33 k-points): 8 to 11 s each on 16 vCPUs, summing to 29 s.", "Together these used 21 vCPU-minutes."]}}